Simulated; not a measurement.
{"formula": "Y5Ni2Pd", "space_group": "I4/mcm", "property": "plasma frequency and Fermi velocity", "method": {"name": "r²SCAN", "program": "The DFT code and BoltzTraP2 26.3.1", "known_error": "In our tests on 28 metals, its plasma frequencies missed the measured ones by 13% in the median and were mostly too high, most of all in the magnets Fe and FeSn, at 1.7 and 2.6 times the measured."}, "notes": ["BoltzTraP2 interpolated the bands from 905 irreducible k-points. The sums over the Fermi surface are at 300 K, without spin–orbit coupling. The plasma frequency is Drude's, unscreened. All electrons are taken to have one mean free path λ, which isn't calculated. Correlations that make electrons heavier are left out.", "These are the figures of the magnetic order that is given, and can change much with that order."], "caution": "The crystal's structure or ground state is in some doubt; see the notes after the results.", "values": {"plasma_frequency_eV": 2.06, "rms_fermi_velocity_1e5_m_per_s": 2.08, "resistivity_times_mean_free_path_1e-16_ohm_m2": 26.1, "lowest_plasma_frequency_eV": 2.05, "highest_plasma_frequency_eV": 2.08, "resistivity_times_mean_free_path_along_best_axis_1e-16_ohm_m2": 26.1, "resistivity_times_mean_free_path_along_worst_axis_1e-16_ohm_m2": 26.2, "spin_polarisation_of_current_percent": 18}, "structure": {"cell": {"a": 7.474, "c": 13.335}, "sites": [["Y", "4c", 0, 0, 0], ["Y", "16l", 0.1653, 0.6653, 0.1395], ["Ni", "8h", 0.376, 0.876, 0], ["Pd", "4a", 0, 0, 0.25]], "relaxed_in": "r²SCAN", "starting_structure": "a calculated one from the Alexandria database"}, "ground_state": {"method": "r²SCAN", "program": "dft", "energy_above_hull_meV_per_atom": 29, "magnetic_order": "ferromagnetic", "kind_of_order_is_decided_in_this_method": false}, "notes_on_the_results": {"notes": ["The plasma frequency is 2.05 eV in the ab plane and 2.08 along c, with a root mean square of 2.06.", "The resistivity times λ is 26.1 × 10⁻¹⁶ Ω m² in the ab plane and 26.2 along c, with a harmonic mean of 26.1.", "The mean plasma frequency is 1.59 eV for the majority spin and 1.32 eV for the minority spin, which add in squares. In these sums the two spins have 0.52 and 0.35 states per eV and atom, with root-mean-square velocities of 2.07 and 2.09 × 10⁵ m/s. With one relaxation time, the current's spin polarisation is 18%, in favour of the majority spin.", "The remaining notes are on the crystal's structure and ground state.", "DFT often gives a metal weak moments that the real one lacks, so this one's may not be real."]}, "run_times": {"this_property": ["r²SCAN single point with band energies, 11 runs (16 atoms, 245 k-points, spin-polarised): from 43 s (bands at 27 k-points) to 8.1 min (bands at 320 k-points) on 16 vCPUs, summing to 24 min.", "BoltzTraP2, band interpolation and Boltzmann transport, 5 runs (16 atoms): from 6 s (21 bands, 27 irreducible k-points) to 13 s (22 bands, 905 irreducible k-points) on 4 vCPUs (AMD EPYC), summing to 40 s.", "Together these used 6.5 vCPU-hours."]}}